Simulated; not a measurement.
{"formula": "IrGe", "space_group": "Pnma", "property": "relaxed structure and ground state", "method": {"name": "PBE", "program": "VASP 6.6.1", "in_general": "The crystal is relaxed with density functional theory in VASP, a plane-wave PAW code, using PBE, a GGA functional, with spin. DFT starts from a learned potential's guess (PET-MAD or PET-OMat) where that lies near the starting structure, and from the starting structure too where the guess goes far. A few collinear magnetic orders are tried wherever a moment survives, and the relaxation keeps the starting symmetry unless such an order lowers it. All this is at 0 K, for perfectly ordered crystals, without zero-point energy, spin–orbit coupling, a Hubbard U or long-range dispersion forces. VASP gives the energies, forces and stresses, and our own optimiser moves the atoms and the cell, with the stress corrected for the finite cutoff."}, "values": {"volume_Å3_per_atom": 16.06, "density_g_per_cm3": 13.69, "formation_energy_eV_per_atom": -0.3, "band_gap_eV": 0.0, "magnetic_order": "none"}, "structure": {"cell": {"a": 5.597, "b": 3.632, "c": 6.321}, "sites": [["Ir", "4c", 0.0021, 0.25, 0.2093], ["Ge", "4c", 0.1942, 0.25, 0.5803]], "relaxed_in": "PBE", "starting_structure": "a measured one from the Crystallography Open Database", "before_relaxation": {"space_group": "Pnma", "cell": {"a": 5.611, "b": 3.49, "c": 6.281}, "sites": [["Ir", "4c", 0.01, 0.25, 0.192], ["Ge", "4c", 0.185, 0.25, 0.59]]}}, "measured": ["Measured at an unlisted temperature: a = 5.611 Å, b = 3.490 Å and c = 6.281 Å (Wyckoff, Crystal Structures, volume 1, 1963; COD 9008933). The relaxed volume is 4.5% larger. In the measured cell, the relaxed fractional coordinates put every atom within 0.12 Å of its measured place."], "notes_on_the_results": {"notes": ["Relaxed IrGe: space group Pnma, 8 atoms in the primitive cell, 16.06 Å³ per atom, 13.69 g/cm³", "Neighbours: Ir has 6 Ge at 2.50 to 2.62 Å and 2 Ir at 2.85 Å. Ge has 6 Ir at 2.50 to 2.62 Å. The shortest Ge–Ge distance is 3.01 Å.", "Formation energy: −0.300 eV per atom, from fcc Ir (space group Fm-3m) and Ge (space group Fd-3m).", "Magnetism: no moments. No lower state came from starting with parallel spins.", "Band gap (PBE): none, so it is a metal. The density of states at the Fermi level, averaged over about 0.1 eV, is 0.58 per eV per atom."]}, "run_times": {"this_calculation": ["VASP, PBE single point, 4 runs (8 atoms): from 24 s (54 k-points, spin-polarised, light settings) to 51 s (360 k-points) on 16 vCPUs, summing to 2.6 min.", "The learned potential PET-OMat, finite-difference Hessian to precondition DFT's relaxation, 2 runs (8 atoms): 8 to 12 s each on 4 vCPUs.", "VASP, PBE relaxation, 2 runs (8 atoms): 2.1 min (168 k-points, 4 steps) and 2.4 min (360 k-points, 2 steps) on 16 vCPUs (Intel Xeon).", "VASP, PBE single point with band energies (8 atoms, 360 k-points, bands at 176 k-points): 3.4 min on 16 vCPUs (Intel Xeon).", "Together these used 2.8 vCPU-hours."]}}